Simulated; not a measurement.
{"formula": "LaIr2SnP", "space_group": "P4/nmm", "property": "electric field gradients and quadrupole couplings", "method": {"name": "r²SCAN", "program": "our DFT code", "known_error": "In our tests on 74 crystals, 83 quadrupole couplings of various elements lay typically 10% from the measured ones, and within 25% four times in five, though small ones can be far off."}, "notes": ["The gradients are for atoms at rest. Vzz is the tensor's principal value of largest size. A coupling is the size of eQVzz/h, for the isotope's tabulated quadrupole moment Q (Stone, IAEA, INDC(NDS)-0833, 2021). A site's number counts its element's sites in the structure's order. The gradients are calculated with harder PAW data than usual, which can change the gradients at elements other than Ir by about a tenth.", "Spin–orbit coupling is left out, which can move the gradients at and beside Ir and Sn. In our tests it moved some heavy elements' by next to nothing, and Bi's in Bi₂Se₃ by over half."], "caution": "Some of these results are doubtful; see the notes after them.", "values": {"sites": {"La": {"Vzz_1e21_V_per_m2": -3.95, "asymmetry": 0.0, "isotope": "139La", "quadrupole_coupling_size_MHz": 19.7, "highest_NQR_line_MHz": 4.22}, "Sn": {"Vzz_1e21_V_per_m2": -3.55, "asymmetry": 0.0}, "P": {"Vzz_1e21_V_per_m2": -1.93, "asymmetry": 0.0}}}, "structure": {"origin_choice": 2, "cell": {"a": 4.403, "c": 10.144}, "sites": [["La", "2c", 0.25, 0.25, 0.275], ["Ir", "2a", 0.75, 0.25, 0], ["Ir", "2c", 0.25, 0.25, 0.593], ["Sn", "2c", 0.25, 0.25, 0.8584], ["P", "2b", 0.75, 0.25, 0.5]], "relaxed_in": "r²SCAN", "starting_structure": "a calculated one from the Open Quantum Materials Database"}, "ground_state": {"method": "r²SCAN", "program": "our DFT code", "energy_above_hull_meV_per_atom": 8, "magnetic_order": "none"}, "notes_on_the_results": {"notes": ["By Löwdin's projections, Ir1's d orbitals hold 8.17 electrons, and dxy + dx²−y² − (dxz + dyz)/2 − dz² is −0.15, with z along the axis of Vzz; Ir2's d orbitals hold 8.04 electrons, and dxy + dx²−y² − (dxz + dyz)/2 − dz² is −0.24, with z along the axis of Vzz. These counts move charge from anions to cations, so they compare only between sites with like neighbours, and to about 0.03 electron. A positive imbalance makes Vzz more positive, but uneven p orbitals, which aren't counted, often outweigh it.", "The gradient at Ir1 and Ir2 is less sure than the known error says. In our repeats of gradients over 0.3 × 10²¹ V/m² that passed our other checks, our DFT code's and VASP's sizes differed by over a quarter at 17 of 48 sites of Ni and 12 of 44 of Ir, against 4% of all others.", "At La, Sn and P, a coarser mesh of k-points may change the gradient by up to a quarter, or by 0.04 × 10²¹ V/m² where it is small."]}, "run_times": {"this_property": ["Our DFT code, r²SCAN single point with electric field gradients, 2 runs (10 atoms, 800 eV cutoff): 36 s (968 k-points) and 70 s (2,028 k-points) on 16 vCPUs (AMD EPYC).", "Our DFT code, r²SCAN single point (10 atoms, 432 k-points): 24 s on 4 vCPUs (AMD EPYC).", "Together these used 30 vCPU-minutes."]}}